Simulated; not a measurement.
{"formula": "CdCo2Se4", "space_group": "Fd-3m", "property": "spin–orbit splittings at the band edges", "method": {"name": "r²SCAN with spin–orbit coupling", "program": "dft", "known_error": "In our tests on 11 semiconductors with no atom heavier than tellurium, r²SCAN's split-off energies were typically 5% under the measured ones (in Carrier and Wei, arXiv:cond-mat/0403409), while its gaps are usually too narrow, and its spin splittings have had only one test against measurement (Sakano et al., arXiv:1205.3005)."}, "notes": ["The bands, and so the gap, were made self-consistent with spin–orbit coupling, with no atom moved.", "The crystal has an inversion, which with time reversal keeps every level twofold, so no band's spins are split.", "Coordinates of k are in the reciprocal axes of the conventional cell."], "caution": "The crystal's structure or ground state is in some doubt; see the notes after the results.", "structure": {"origin_choice": 2, "cell": {"a": 10.374}, "sites": [["Cd", "8a", 0.125, 0.125, 0.125], ["Co", "16d", 0.5, 0.5, 0.5], ["Se", "32e", 0.269, 0.269, 0.269]], "relaxed_in": "r²SCAN", "starting_structure": "a guess, made by putting other elements into a structure that a learned potential had relaxed, and scaling its cell"}, "values": {"r²SCAN_gap_without_the_coupling_eV": 0.46, "r²SCAN_gap_with_the_coupling_eV": 0.31, "valence_top_at": "Γ", "conduction_bottom_at": "near k = (0.88, 0, 0)", "valence_split_off_energy_eV": 0.46, "valence_spin_splitting_meV": 0, "valence_spin_splitting_coefficient_α_eV_Å": 0, "conduction_spin_splitting_meV": 0, "conduction_spin_splitting_coefficient_α_eV_Å": 0}, "ground_state": {"method": "r²SCAN", "program": "dft", "energy_above_hull_meV_per_atom": 52, "magnetic_order": "none"}, "notes_on_the_results": {"notes": ["Without the coupling, the valence edge at Γ is a threefold level. With it, the edge there is fourfold, counting spins, and a twofold level lies 458 meV lower, which is the split-off energy.", "Without the coupling, the conduction edge isn't a threefold level that lies clear of the other bands, so it gets no split-off energy.", "The remaining notes are on the crystal's structure and ground state.", "In r²SCAN, a gap as narrow as this crystal's is often half the real one, or less."]}, "run_times": {"this_property": ["r²SCAN+SOC single point with band energies (14 atoms, 4×4×4 k-mesh, with a search for the band edges over many further k-points): 7 s on 16 vCPUs (AMD EPYC)."]}}